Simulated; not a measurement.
{"formula": "ZnP4", "space_group": "P4_12_12", "property": "point defect", "of": {"defect": "O on P's site", "site": ["P", "8b", 0.0122, 0.8988, 0.1251]}, "method": {"name": "DD-RSH-CAM supercell at one k-point, with the atoms held where r²SCAN left them after a search in PBEsol, and corrected for its size", "program": "VASP 6.6.1, with our DFT code for the band gap and the permittivities, and pydefect 0.10.1 for the correction", "known_error": "Seventeen donors' levels were 0.19 eV from measured ones on average, but the six deeper than 0.1 eV were 0.4 off and the worst 1.7."}, "notes": ["Charges from +1 to −1 were calculated, in a supercell of 80 atoms whose images lie 10.0 Å apart. There, at one mean-value k-point, away from Γ, VASP relaxed twelve defect structures with PBEsol, and then, with r²SCAN, the best at each charge that the defect held. A relaxation stops, often at its first step in the second functional, once it is predicted to gain under 4 meV more in the first or 8 meV in the second, and that gain is counted. One that runs out of steps may have up to 50 meV left. The size correction (after Kumagai and Oba) uses a static permittivity of 18 to 76 by axis. Of two sites it is on the one that is lowest at a charge of +1, by 1.33 eV in PBEsol. Its other charges were started only there, and on another site its levels may differ.", "Only the nearest neighbours are listed, so longer bonds may be left out.", "The remaining notes are on the crystal's structure and ground state.", "The gap in r²SCAN is typically 20 to 30% too narrow, by our tests."], "caution": "Some of these results are doubtful; see the notes after them.", "structure": {"cell": {"a": 5.021, "c": 14.531}, "sites": [["Zn", "4a", 0.1969, 0.1969, 0], ["P", "8b", 0.0122, 0.8988, 0.1251], ["P", "8b", 0.0748, 0.6813, 0.799]], "relaxed_in": "r²SCAN", "starting_structure": "a calculated one from the Materials Project"}, "values": {"host_band_gap_eV": 1.5, "stable_charges": null, "transition_levels": [{"charges": "+1/-1", "above_valence_band_eV": null, "below_conduction_band_eV": null}]}, "ground_state": {"method": "r²SCAN", "program": "our DFT code", "energy_above_hull_meV_per_atom": 49, "magnetic_order": "none"}, "notes_on_the_results": {"notes": ["VASP then ran DD-RSH-CAM on two of the defect's structures and on the perfect cell, with the atoms held. Those are the states that were stable in r²SCAN or might become so, and the hybrid hasn't tested any other charge. The valence-band top is the perfect cell's highest level, moved by r²SCAN's step from its k-point to the true top, and the gap of 1.5 eV is DD-RSH-CAM's by our DFT code. DD-RSH-CAM's share of exact exchange falls from 100% at short range to 8% at long range, which is the inverse of the crystal's electronic permittivity, and is half way between at 0.4 Å.", "As the Fermi level rises through the gap, the defect's charge seems to go from +1 to −1. (+1/−1) isn't settled: at a charge of 0, not every starting structure settled in the search for a distortion that traps its electron. Whatever that state's energy, the charges +1 and −1 cross 0.92 eV above the valence-band top and 0.58 eV below the conduction-band bottom, so the donor level is at least that deep. The charge of −1 may not be stable at all, since the state at a charge of 0 may lie lower.", "Counting from the valence-band top, the study from r²SCAN's energies, in HSE06's gap of 1.6 eV, has (+1/−1) unsettled at 0.80 eV.", "At a charge of +1, it has 2 P at 1.68 Å, where P had 2 P at 2.19 Å and 2 Zn at 2.54 Å (of which 2 Zn are now 3.22 to 3.29 Å away), and lies 0.7 Å off the site. At a charge of −1, it has 1 P at 1.57 Å and 1 Zn at 2.05 Å, where P had 2 P at 2.19 Å and 2 Zn at 2.54 Å (of which 1 Zn is now 3.16 Å away and 1 P is now 2.89 Å away), and lies 0.9 Å off the site.", "At a charge of −1, DD-RSH-CAM leaves a force of 0.8 eV/Å, net of any in the perfect cell, on an atom, so that state might gain up to some tenths of an eV by relaxing.", "Not every starting structure settled in the search for a distortion that traps an electron at a charge of +1, so a lower state at a charge of 0 may have been missed."]}, "run_times": {"this_property": ["Our DFT code, r²SCAN DFPT permittivity and Born charges with their ground state (20 atoms, 72 k-points, further k-points of its own for the field's response): 30 s on 16 vCPUs (AMD EPYC).", "Our DFT code, RPA@r²SCAN dielectric matrix at one q-point with its ground state (20 atoms, 4 k-points, 1,528 empty bands, 150 eV screening cutoff): 70 s on 16 vCPUs (AMD EPYC).", "Our DFT code, DD-RSH-CAM single point (20 atoms, 50 k-points): 2.0 min on 16 vCPUs (AMD EPYC).", "Our DFT code, DD-RSH-CAM's screened stand-in single point with band energies (20 atoms, 50 k-points, bands at 4 k-points): 3.5 min on 16 vCPUs (AMD EPYC).", "Our DFT code, r²SCAN single point (20 atoms, 32 k-points): 12 s on 4 vCPUs (AMD EPYC).", "Our DFT code, HSE06 single point with band energies (20 atoms, 50 k-points, bands at 4 k-points): 4.1 min on 16 vCPUs (AMD EPYC).", "Our DFT code, r²SCAN single point with band energies (20 atoms, 50 k-points, bands at 4 k-points): 13 s on 4 vCPUs (AMD EPYC).", "Our DFT code, r²SCAN DFPT Γ-point phonons, permittivity and Born charges with their ground state (20 atoms, 72 k-points, further k-points of its own for the field's response): 92 s on 16 vCPUs (AMD EPYC).", "Our DFT code, r²SCAN DFPT Γ-point phonons with their ground state (20 atoms, 256 k-points): 2.6 min on 16 vCPUs (AMD EPYC).", "pydefect, finite-size charge corrections, 13 runs: 2 to 4 s each on 4 vCPUs (AMD EPYC), summing to 36 s.", "Its runs, timed or not, include those on the perfect crystal, and the semilocal search for the defect's structures."]}}